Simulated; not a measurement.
{"property": "XPS core-level shifts at a defect", "host": "tetragonal SrTiO₃", "formula": "SrTiO3", "space_group": "I4/mcm", "defect": "Al on a site of Ti next to Mg on a site of Ti", "symbol": "Al_Ti–Mg_Ti(-1)", "charge": -1, "series": ["Core-level shifts of Mg in tetragonal SrTiO₃", "Core-level shifts of Al in tetragonal SrTiO₃", "Core-level shifts of the host's atoms around a guest on a site of Ti next to Mg on a site of Ti in tetragonal SrTiO₃"], "method": "Every value is calculated by DFT, and not measured, in the plane-wave PAW program VASP 6.6.1. The cell has 130 sites, on a lattice from r²SCAN in our DFT code, with one mean-value k-point, a cutoff of 410 eV and the PAW files Al_GW, Mg_GW, O, Sr_sv and Ti_sv. The start is the lowest state of this charge in an earlier search of many sites, shapes and spins, in r²SCAN and HSE06. Its relaxation is in the meta-GGA r²SCAN, as a closed shell. That state's bonds, charges and core levels are used to choose at most three atoms, within 5.5 Å of the defect. On that structure, r²SCAN, the screened hybrid HSE06 and the GGA PBEsol give each one's binding energy as the difference of two total energies (ΔSCF), without and with a whole core hole. Its electron leaves the cell, the valence electrons relax, and the atoms and the other core electrons are held. The hole has no spin, and there is no spin–orbit coupling. Such an energy holds a constant of the PAW file, so only its shift is given, from a reference in the same supercell. Our own code aligns each cell with the perfect one by its far atoms' core levels, and takes out the potential of a charged defect's images, as Kumagai and Oba's point charges (Phys. Rev. B 89, 195205) in the crystal's calculated static permittivity. Bader charges are from critic2, with the smooth valence density summed in the whole density's basins, so they can differ from all-electron ones. The warm-ups start from neutral atoms' density, which in a charged cell draws a harmless warning from VASP's mixer (BRMIX).", "definitions": "A positive shift is to a higher binding energy. It's that between two peaks of one sample, with one Fermi level, in the limit of few defects. A defect that moves the Fermi level also moves all the peaks together, which isn't counted. A charged defect's own potential is counted, with no screening by free carriers or by a nearby defect of the other sign. The initial-state part is from the Kohn–Sham core level in the ground state, and the screening part is the rest, which is negative where the electrons screen the hole better than at the reference. The final state is the one that an SCF with a closed shell reached, and there are no satellites, widths or intensities. Few atoms lie beside a dilute defect, so a shift doesn't show that its peak could be seen. A small v is a vacancy.", "lab_check": "This method missed its lab check, whose mark was a mean miss of 25%. On 36 shifts of a host's atom with one or two known bonds changed, r²SCAN's mean miss was 0.63 eV, or 56% of the measured shifts' mean size (59% in HSE06 and 52% in PBEsol). Of the 34 that were measured at 0.3 eV or more, it gave 33 the right sign and 1 almost no shift, but it gave the smaller shift of Si–H in silicon the wrong sign. All are lines of O, C, Si, Ge or As, so no metal's line was checked, and none was measured at a lone defect in a bulk crystal. They are of the same bond at a surface, at an interface or in a film, where its strain, screening and charge differ. Our shift was too large in 13 of the 14 where our defect was charged (mostly O–H), and too small in 15 of the 22 where it was neutral. On 6 shifts between two forms of a guest, mostly in heavily doped or implanted samples, r²SCAN's mean miss was 2.55 eV (89%), with every sign right. Most of that miss is from two shifts in SiO₂ between forms of opposite charge, which it made about 2.5 times too large.", "known_error": "In our tests in r²SCAN, a cell about twice as large moved 35 shifts at 16 charged defects by a mean 0.02 eV (1.5% of their mean size) and at most 0.08, and 12 shifts at 6 neutral ones by a mean 0.04 eV (6%) and at most 0.15, at a deep defect in silicon. A cutoff of 600 eV with harder PAW files for the light elements moved 20 shifts by a mean 0.01 eV (0.7%). Like atoms' core levels in the perfect cells differ by up to 0.04 eV, and mostly by under 0.01, so a shift of under 0.1 eV means little. Searching 61 defects again, with three times the random moves, found a lower state at 7 of their 183 stable charges (4%).", "notes": ["In our test on one pair of gas molecules, the frozen core of this PAW file for Mg made the Mg 2p shift 13% larger than all-electron ΔSCF's in PySCF.", "In our tests on a few gas molecules, the frozen core of this PAW file for Al put two Al 2p shifts a mean 0.15 eV (12%) off all-electron ΔSCF's in PySCF."], "lines": [{"line": "Mg 2p", "atom": "Mg1", "which": "the defect's own Mg", "neighbours_in_r²SCAN": "5 O at 1.97 to 2.02 Å", "Bader_charge_in_r²SCAN_e": 1.67, "against": "the line of Mg_Ti(-2) in the same crystal", "shift_eV": {"r²SCAN": 0.46, "HSE06": 0.48, "PBEsol": 0.45}, "agreement_between_methods": "The three methods agree on the sign. They span 0.03 eV, or 6% of their mean size.", "parts_in_r²SCAN_eV": {"initial_state": 0.45, "screening": 0.01}, "alignment_and_images_included_in_r²SCAN_eV": -0.01, "reference_sites_in_r²SCAN": [{"neighbours": "6 O at 2.02 to 2.03 Å", "Bader_charge_e": 1.67}]}, {"line": "Al 2p", "atom": "Al2", "which": "the defect's own Al", "neighbours_in_r²SCAN": "6 O at 1.80 to 1.95 Å", "Bader_charge_in_r²SCAN_e": 2.5, "against": "the line of Al_Ti(-1) in the same crystal", "shift_eV": {"r²SCAN": 0.0, "HSE06": 0.0, "PBEsol": -0.03}, "agreement_between_methods": "The three methods agree that it's within 0.1 eV of zero. They span 0.03 eV.", "parts_in_r²SCAN_eV": {"initial_state": -0.06, "screening": 0.06}, "alignment_and_images_included_in_r²SCAN_eV": -0.03, "reference_sites_in_r²SCAN": [{"neighbours": "6 O at 1.92 to 1.94 Å", "Bader_charge_e": 2.52}]}, {"line": "O 1s", "atom": "O5", "which": "the O whose bonds the defect changes most, or one of several such, which is on or near a site of its own, 1.9 Å from the nearest part of the defect", "neighbours_in_r²SCAN": "1 O at 1.54 Å, 1 Al at 1.87 Å and 2 Sr at 2.45 to 2.46 Å", "Bader_charge_in_r²SCAN_e": -0.84, "against": "the line of O on the same kind of site in the perfect crystal", "note": "With the hole the lowest empty level lies only 0.03 eV in r²SCAN and 0.03 eV in PBEsol above the highest filled one, at this k-point, and the far atoms feel only part of the charge that they do of a hole in the perfect crystal (73% in PBEsol). So some charge may have fallen towards that hole, or another final state may lie close by, and this shift is less sure.", "shift_eV": {"r²SCAN": 2.46, "HSE06": 2.71, "PBEsol": 2.27}, "shift_from_the_mean_line_of_all_its_sites_eV": {"r²SCAN": 2.47, "HSE06": 2.72, "PBEsol": 2.28}, "agreement_between_methods": "The three methods agree on the sign. They span 0.44 eV, or 18% of their mean size.", "parts_in_r²SCAN_eV": {"initial_state": 2.07, "screening": 0.39}, "alignment_and_images_included_in_r²SCAN_eV": -0.08, "reference_sites_in_r²SCAN": [{"share": 0.67, "neighbours": "2 Ti at 1.96 Å and 4 Sr at 2.67 to 2.85 Å", "Bader_charge_e": -1.31, "shift_from_the_mean_eV": 0.0}, {"is_this_atom's": true, "share": 0.33, "neighbours": "2 Ti at 1.96 Å and 4 Sr at 2.76 Å", "Bader_charge_e": -1.31, "shift_from_the_mean_eV": 0.01}]}], "structure_in_r²SCAN": {"shape": "One Mg lies on a 6-fold site of Ti, with 5 O at 1.97 to 2.02 Å. One Al lies on a 6-fold site of Ti, with 6 O at 1.80 to 1.95 Å. Those two atoms are 4.19 Å apart. Of the host's other atoms, these have drawn together: O–O from 2.77 to 1.54 Å.", "largest_force_eV_per_Å": 0.03, "triplet_above_the_closed_shell_at_this_structure_and_k_point_eV": 2.67, "nearest_and_most_shifted_atoms": {"columns": "atom, x, y and z (Å from the defect's middle), Bader charge (e), and initial-state shift (eV; Al 2p, Mg 2p, O 1s, Sr 3d and Ti 2p) from its own site in the perfect crystal, or for one of the defect's own atoms from its reference", "rows": ["Mg1 0.078 -0.060 2.095 +1.67 +0.45", "Al2 -0.078 0.060 -2.095 +2.50 -0.06", "O3 -0.068 0.035 -3.890 -1.47 -0.18", "O4 -1.335 1.287 -1.669 -1.46 -0.07", "O5 0.659 -0.593 -0.503 -0.84 +2.07", "O6 -1.350 -1.388 -1.968 -1.42 -0.30", "O7 1.321 -1.233 -1.738 -0.85 +2.35", "O8 1.324 1.421 -2.030 -1.39 -0.17", "O9 -0.068 0.018 4.056 -1.35 -0.20", "O10 1.463 -1.493 2.140 -1.33 -0.34", "O11 1.502 1.327 1.920 -1.36 -0.36", "O12 -1.352 -1.434 1.856 -1.35 -0.25", "O13 -1.294 1.367 1.717 -1.35 -0.20", "Sr14 -2.721 -0.090 -3.918 +1.62 +0.00", "Sr15 0.064 2.722 -3.924 +1.62 -0.04", "Sr16 2.812 -0.058 3.940 +1.62 +0.13", "Sr17 2.965 -0.044 0.102 +1.62 -0.25", "Ti18 2.773 -2.771 2.002 +2.28 -0.25"]}, "references": {"Al_Ti(-1)": "One Al lies on a 6-fold site of Ti, with 6 O at 1.92 to 1.94 Å.", "Mg_Ti(-2)": "One Mg lies on a 6-fold site of Ti, with 6 O at 2.02 to 2.03 Å."}, "primitive_cell_Å": ["-5.5178 0.0000 0.0000", "0.0000 -5.5178 0.0000", "2.7589 2.7589 3.9129"], "supercell_matrix": [[-2, 1, 0], [-1, -1, 1], [2, 1, 3]], "nearest_image_Å": 12.3}, "run_times": ["r²SCAN relaxation in VASP, with core levels and a triplet's single point, 3 runs (130 atoms): 937 to 1,790 s each on 16 vCPUs (AMD EPYC, Intel Xeon).", "r²SCAN relaxation of the perfect cell in VASP, with core levels and Bader charges (130 atoms): 259 s on 16 vCPUs (AMD EPYC).", "r²SCAN single point in VASP, and its Bader charges in critic2, 4 runs (130 atoms): 186 to 336 s each on 16 vCPUs (AMD EPYC, Intel Xeon).", "r²SCAN single points without a core hole and with each, in VASP, from a semilocal warm-up, 4 runs (130 atoms): 532 to 1,156 s each on 16 vCPUs (AMD EPYC).", "HSE06 single point without a core hole, in VASP, from a semilocal warm-up, 4 runs (130 atoms): 953 to 1,462 s each on 16 vCPUs (AMD EPYC).", "HSE06 single point with a core hole, in VASP, from a semilocal warm-up, 7 runs (130 atoms): 908 to 1,550 s each on 16 vCPUs (AMD EPYC, Intel Xeon).", "PBEsol single points without a core hole and with each, in VASP, from a semilocal warm-up, 4 runs (130 atoms): 167 to 588 s each on 16 vCPUs (AMD EPYC).", "PBEsol single point without a core hole, in VASP, from a semilocal warm-up (130 atoms): 203 s on 16 vCPUs (AMD EPYC)."]}